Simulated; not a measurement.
{"material": "amorphous Fe₈₀P₁₃C₇", "nominal_atomic_percent": {"C": 7.0, "Fe": 80.0, "P": 13.0}, "how_its_cells_were_made": "The learned potential PET-OMat-S 1.0 cooled 4 melts of about 100 atoms (starting temperature 2400 to 2600 K) at 65 to 73 K/ps, with its pressure corrected to DFT's, to 45% of their starting temperature, and then to 300 K in a few ps. VASP, in r²SCAN at one k-point, with collinear spin from a ferromagnetic start, then relaxed each glass's atoms and volume at 0 K. So fast a quench leaves more disorder than a real glass has, and the composition may really crystallise or unmix.", "cell": "Number 2 of 4. One cell's values scatter about the glass's.", "atoms_in_the_cell": {"C": 7, "Fe": 78, "P": 12}, "structure": {"method": "A learned potential's quench, relaxed in r²SCAN by VASP.", "cubic_cell_side_angstrom": 10.328, "positions_angstrom": {"C": [[6.08, 4.43, 6.74], [6.23, 0.97, 7.08], [2.82, 9.74, 6.69], [2.15, 9.22, 3.05], [7.94, 1.96, 1.19], [9.93, 0.47, 6.48], [1.26, 8.06, 9.81]], "Fe": [[4.56, 0.21, 6.33], [4.15, 9.4, 8.45], [0.69, 6.4, 0.39], [8.33, 0.92, 9.83], [5.23, 2.67, 3.21], [0.13, 2.13, 3.47], [7.99, 6.88, 7.36], [7.3, 8.88, 0.68], [2.07, 8.44, 8.07], [7.11, 2.84, 7.86], [2.7, 10.07, 4.63], [2.1, 5.65, 8.36], [8.61, 6.56, 9.77], [5.29, 8.7, 4.68], [6.02, 7.62, 9.17], [2.04, 7.45, 4.18], [6.59, 5.22, 8.54], [9.24, 5.05, 1.45], [4.4, 4.29, 7.54], [8.87, 8.9, 6.2], [5.57, 6.54, 6.46], [0.15, 8.83, 3.57], [2.84, 5.33, 5.99], [8.98, 7.5, 1.91], [7.75, 5.89, 3.36], [5.27, 5.09, 2.43], [8.09, 3.64, 9.96], [6.09, 2.54, 5.76], [2.15, 9.9, 10.13], [6.15, 1.36, 1.0], [10.04, 2.29, 8.4], [0.93, 9.24, 6.07], [9.91, 8.88, 0.13], [4.01, 1.17, 10.13], [0.03, 10.14, 8.24], [6.2, 0.18, 9.02], [3.53, 0.39, 2.11], [1.84, 2.15, 0.74], [6.32, 7.64, 2.69], [3.8, 3.34, 1.42], [6.02, 10.13, 2.73], [2.34, 0.92, 7.98], [3.01, 3.2, 9.17], [0.05, 4.97, 6.48], [3.18, 7.52, 10.08], [8.13, 0.7, 7.21], [7.29, 3.66, 1.87], [3.52, 2.63, 5.61], [4.84, 9.33, 0.55], [10.3, 7.35, 8.28], [7.73, 4.93, 5.93], [2.91, 6.08, 1.9], [3.19, 4.48, 3.73], [1.15, 4.13, 2.29], [1.68, 3.4, 7.23], [8.21, 8.93, 8.71], [9.49, 4.35, 3.92], [9.71, 2.62, 1.24], [1.57, 8.27, 1.53], [7.98, 8.97, 3.67], [3.45, 8.0, 6.09], [5.58, 3.28, 9.93], [3.87, 8.26, 2.69], [5.26, 4.66, 4.95], [6.87, 0.35, 5.09], [8.89, 0.12, 1.93], [6.87, 5.77, 0.75], [7.9, 1.76, 3.34], [9.21, 2.72, 5.91], [1.16, 1.45, 5.76], [1.01, 0.32, 2.2], [4.37, 5.33, 9.97], [9.43, 0.36, 4.63], [0.24, 4.44, 9.47], [9.63, 6.88, 4.92], [6.38, 8.96, 6.96], [2.57, 2.17, 3.39], [4.64, 1.93, 7.93]], "P": [[7.17, 3.77, 4.06], [4.16, 6.55, 4.33], [0.5, 6.36, 2.83], [0.22, 0.8, 10.32], [2.2, 4.66, 0.29], [1.21, 6.92, 6.31], [1.29, 3.68, 4.87], [4.07, 6.82, 8.06], [7.29, 7.34, 5.16], [4.59, 0.84, 4.23], [4.98, 7.03, 1.01], [8.81, 4.61, 8.01]]}}, "density": {"method": "The volume that VASP's r²SCAN gave after the learned potential's quench.", "known_error": "Against 31 measured amorphous metals it was 3% high on average, and its root-mean-square error in a change was 9%.", "g_per_cm3": 7.25}}